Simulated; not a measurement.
{"series": "Wet etching by HF, with 3 further water molecules: Ge–H, with F or SiH₃ on the centre", "what_changes": "the number of SiH₃ groups on the centre", "about": "These values are gathered from the members' own records, and the series may have further members that aren't given here. A pair of members is compared in the methods that have both. The methods disagree on it if two put it in opposite orders, each by more than any stated margin, and it's otherwise too close to tell if one is within that margin. Signs are counted likewise. A percentage is null where the mean size is within the margin. Agreement between methods doesn't show that they're right.", "quantities": [{"quantity": "the free-energy barrier at 25 °C, in kJ/mol, as the largest rise from the separate reactants, their complex or an intermediate", "methods_and_checks": ["Each cluster is a free molecule, whose name gives the bond that breaks after a dash, or as atoms 1 and 2 of its SMILES, and one step's rate isn't a film's etch rate. The functionals' values are def2-TZVPD single points by PySCF 2.15.1, in SMD water unless another continuum is named, on B3LYP-D4's structures, which a learned potential proposed, and with B3LYP-D4's vibrations. Any CCSD(T) is Psi4 1.11's DLPNO, with MP2's correction to the basis limit and ωB97M-V's solvation. The separate reactants are the cluster alone, and the etchant with its waters, each at 1 mol/L but for water, which is pure. Every method's barrier is along the path whose top is the lowest found by ωB97M-V, though it may start from a minimum beside that path, and every method's highest free energy is on that same path, which needn't be the lowest by the other methods. These calculations missed their check against measurements. ωB97M-V's barriers are 13 kJ/mol (17%) off on average for molecules in water, and order 49 of 53 clearly different pairs rightly, but its differences are about as far off as the measured ones are large. Against films' etch rates it's 27 kJ/mol (30%) off for Si, Ge and their compounds, and 44 (54%) too low for metals' oxides. It orders only 24 of 35 clear pairs of films rightly, and wrongly makes nitride faster than silica in dilute HF, and Ge slower than Si in H₂O₂."], "members": [{"member": "GeF₃–H", "note": "Associative.", "ωB97M-V": 84.1, "PBE0-D3(BJ)": 86.0, "r²SCAN-D4": 68.5, "LC-ωPBE-D3(BJ)": 88.4, "CCSD(T)": 109.1, "ωB97M-V in C-PCM": 83.2}, {"member": "Ge(SiH₃)F₂–H", "note": "Associative.", "ωB97M-V": 118.9, "PBE0-D3(BJ)": 111.9, "r²SCAN-D4": 93.5, "LC-ωPBE-D3(BJ)": 126.6, "CCSD(T)": 134.5, "ωB97M-V in C-PCM": 119.8}, {"member": "Ge(SiH₃)₂F–H", "note": "Associative.", "ωB97M-V": 122.7, "PBE0-D3(BJ)": 115.3, "r²SCAN-D4": 101.8, "LC-ωPBE-D3(BJ)": 127.3, "ωB97M-V in C-PCM": 129.7}, {"member": "Ge(SiH₃)₃–H", "note": "Direct.", "ωB97M-V": 149.2, "PBE0-D3(BJ)": 146.0, "r²SCAN-D4": 134.9, "LC-ωPBE-D3(BJ)": 151.3, "CCSD(T)": 168.4, "ωB97M-V in C-PCM": 166.5}], "agreement": {"margin": 4.0, "all methods": {"on_each_member's_sign": {"agree": 4, "disagree": 0}, "on_each_pair's_order": {"agree": 5, "disagree": 0, "too_close_to_tell": 1}}, "PBE0-D3(BJ) against ωB97M-V": {"on_each_member's_sign": {"agree": 4, "disagree": 0}, "on_each_pair's_order": {"agree": 5, "disagree": 0, "too_close_to_tell": 1}, "mean_difference": -3.92, "mean_absolute_difference_as_percent_of_the_mean_size": 4.1, "mean_absolute_difference_in_changes_between_members_as_percent_of_their_mean_size": 15.9}, "r²SCAN-D4 against ωB97M-V": {"on_each_member's_sign": {"agree": 4, "disagree": 0}, "on_each_pair's_order": {"agree": 5, "disagree": 0, "too_close_to_tell": 1}, "mean_difference": -19.0, "mean_absolute_difference_as_percent_of_the_mean_size": 16.0, "mean_absolute_difference_in_changes_between_members_as_percent_of_their_mean_size": 19.4}, "LC-ωPBE-D3(BJ) against ωB97M-V": {"on_each_member's_sign": {"agree": 4, "disagree": 0}, "on_each_pair's_order": {"agree": 5, "disagree": 0, "too_close_to_tell": 1}, "mean_difference": 4.68, "mean_absolute_difference_as_percent_of_the_mean_size": 3.9, "mean_absolute_difference_in_changes_between_members_as_percent_of_their_mean_size": 8.6}, "ωB97M-V in C-PCM against ωB97M-V": {"on_each_member's_sign": {"agree": 4, "disagree": 0}, "on_each_pair's_order": {"agree": 5, "disagree": 0, "too_close_to_tell": 1}, "mean_difference": 6.07, "mean_absolute_difference_as_percent_of_the_mean_size": 5.5, "mean_absolute_difference_in_changes_between_members_as_percent_of_their_mean_size": 30.5}, "CCSD(T) against ωB97M-V": {"on_each_member's_sign": {"agree": 3, "disagree": 0}, "on_each_pair's_order": {"agree": 3, "disagree": 0}, "mean_difference": 19.9, "mean_absolute_difference_as_percent_of_the_mean_size": 17.0, "mean_absolute_difference_in_changes_between_members_as_percent_of_their_mean_size": 14.4}}}, {"quantity": "the path's highest free energy above the separate reactants at 25 °C, in kJ/mol", "methods_and_checks": ["Each cluster is a free molecule, whose name gives the bond that breaks after a dash, or as atoms 1 and 2 of its SMILES, and one step's rate isn't a film's etch rate. The functionals' values are def2-TZVPD single points by PySCF 2.15.1, in SMD water unless another continuum is named, on B3LYP-D4's structures, which a learned potential proposed, and with B3LYP-D4's vibrations. Any CCSD(T) is Psi4 1.11's DLPNO, with MP2's correction to the basis limit and ωB97M-V's solvation. The separate reactants are the cluster alone, and the etchant with its waters, each at 1 mol/L but for water, which is pure. Every method's barrier is along the path whose top is the lowest found by ωB97M-V, though it may start from a minimum beside that path, and every method's highest free energy is on that same path, which needn't be the lowest by the other methods. These calculations missed their check against measurements. ωB97M-V's barriers are 13 kJ/mol (17%) off on average for molecules in water, and order 49 of 53 clearly different pairs rightly, but its differences are about as far off as the measured ones are large. Against films' etch rates it's 27 kJ/mol (30%) off for Si, Ge and their compounds, and 44 (54%) too low for metals' oxides. It orders only 24 of 35 clear pairs of films rightly, and wrongly makes nitride faster than silica in dilute HF, and Ge slower than Si in H₂O₂."], "members": [{"member": "GeF₃–H", "ωB97M-V": 84.1, "PBE0-D3(BJ)": 86.0, "r²SCAN-D4": 60.1, "LC-ωPBE-D3(BJ)": 88.4, "CCSD(T)": 109.1, "ωB97M-V in C-PCM": 83.2}, {"member": "Ge(SiH₃)F₂–H", "ωB97M-V": 118.9, "PBE0-D3(BJ)": 111.9, "r²SCAN-D4": 93.5, "LC-ωPBE-D3(BJ)": 126.6, "CCSD(T)": 134.5, "ωB97M-V in C-PCM": 119.8}, {"member": "Ge(SiH₃)₂F–H", "ωB97M-V": 122.7, "PBE0-D3(BJ)": 115.3, "r²SCAN-D4": 101.8, "LC-ωPBE-D3(BJ)": 127.3, "ωB97M-V in C-PCM": 129.7}, {"member": "Ge(SiH₃)₃–H", "ωB97M-V": 149.2, "PBE0-D3(BJ)": 146.0, "r²SCAN-D4": 134.9, "LC-ωPBE-D3(BJ)": 151.3, "CCSD(T)": 168.4, "ωB97M-V in C-PCM": 166.5}], "agreement": {"margin": 4.0, "all methods": {"on_each_member's_sign": {"agree": 4, "disagree": 0}, "on_each_pair's_order": {"agree": 5, "disagree": 0, "too_close_to_tell": 1}}, "PBE0-D3(BJ) against ωB97M-V": {"on_each_member's_sign": {"agree": 4, "disagree": 0}, "on_each_pair's_order": {"agree": 5, "disagree": 0, "too_close_to_tell": 1}, "mean_difference": -3.92, "mean_absolute_difference_as_percent_of_the_mean_size": 4.1, "mean_absolute_difference_in_changes_between_members_as_percent_of_their_mean_size": 15.9}, "r²SCAN-D4 against ωB97M-V": {"on_each_member's_sign": {"agree": 4, "disagree": 0}, "on_each_pair's_order": {"agree": 5, "disagree": 0, "too_close_to_tell": 1}, "mean_difference": -21.1, "mean_absolute_difference_as_percent_of_the_mean_size": 17.8, "mean_absolute_difference_in_changes_between_members_as_percent_of_their_mean_size": 18.3}, "LC-ωPBE-D3(BJ) against ωB97M-V": {"on_each_member's_sign": {"agree": 4, "disagree": 0}, "on_each_pair's_order": {"agree": 5, "disagree": 0, "too_close_to_tell": 1}, "mean_difference": 4.68, "mean_absolute_difference_as_percent_of_the_mean_size": 3.9, "mean_absolute_difference_in_changes_between_members_as_percent_of_their_mean_size": 8.6}, "ωB97M-V in C-PCM against ωB97M-V": {"on_each_member's_sign": {"agree": 4, "disagree": 0}, "on_each_pair's_order": {"agree": 5, "disagree": 0, "too_close_to_tell": 1}, "mean_difference": 6.07, "mean_absolute_difference_as_percent_of_the_mean_size": 5.5, "mean_absolute_difference_in_changes_between_members_as_percent_of_their_mean_size": 30.5}, "CCSD(T) against ωB97M-V": {"on_each_member's_sign": {"agree": 3, "disagree": 0}, "on_each_pair's_order": {"agree": 3, "disagree": 0}, "mean_difference": 19.9, "mean_absolute_difference_as_percent_of_the_mean_size": 17.0, "mean_absolute_difference_in_changes_between_members_as_percent_of_their_mean_size": 14.4}}}, {"quantity": "the free energy of the whole reaction with the neutral reagent, between separate molecules with no explicit water at 25 °C, in kJ/mol", "methods_and_checks": ["Each cluster is a free molecule, whose name gives the bond that breaks after a dash, or as atoms 1 and 2 of its SMILES, and one step's rate isn't a film's etch rate. The functionals' values are def2-TZVPD single points by PySCF 2.15.1, in SMD water unless another continuum is named, on B3LYP-D4's structures, which a learned potential proposed, and with B3LYP-D4's vibrations. Any CCSD(T) is Psi4 1.11's DLPNO, with MP2's correction to the basis limit and ωB97M-V's solvation. The separate reactants are the cluster alone, and the etchant with its waters, each at 1 mol/L but for water, which is pure.", "Against eight measured equilibria, ωB97M-V's net reactions are 28 kJ/mol (109%) too favourable for the four in which HF replaces a borate's OH, and 6 (47%) off on average for the rest.", "Against the NBS tables (Wagman et al., J. Phys. Chem. Ref. Data 11, Suppl. 2, 1982), ωB97M-V in SMD hydrates a lone HF 14 kJ/mol (43%) too weakly, and a water 4 kJ/mol (16%) too strongly, which by itself makes the side with HF too high."], "members": [{"member": "GeF₃–H", "ωB97M-V": 13.6, "PBE0-D3(BJ)": 17.9, "r²SCAN-D4": 1.3, "LC-ωPBE-D3(BJ)": 16.3, "CCSD(T)": 15.8, "ωB97M-V in C-PCM": 5.4}, {"member": "Ge(SiH₃)F₂–H", "ωB97M-V": -42.7, "PBE0-D3(BJ)": -34.5, "r²SCAN-D4": -50.6, "LC-ωPBE-D3(BJ)": -36.8, "CCSD(T)": -37.4, "ωB97M-V in C-PCM": -47.6}, {"member": "Ge(SiH₃)₂F–H", "ωB97M-V": -42.7, "PBE0-D3(BJ)": -34.0, "r²SCAN-D4": -49.5, "LC-ωPBE-D3(BJ)": -36.3, "CCSD(T)": -35.6, "ωB97M-V in C-PCM": -45.7}, {"member": "Ge(SiH₃)₃–H", "ωB97M-V": -15.0, "PBE0-D3(BJ)": -6.5, "r²SCAN-D4": -20.0, "LC-ωPBE-D3(BJ)": -8.9, "CCSD(T)": -5.6, "ωB97M-V in C-PCM": -17.6}], "agreement": {"margin": 4.0, "all methods": {"on_each_member's_sign": {"agree": 3, "disagree": 0, "too_close_to_tell": 1}, "on_each_pair's_order": {"agree": 5, "disagree": 0, "too_close_to_tell": 1}}, "PBE0-D3(BJ) against ωB97M-V": {"on_each_member's_sign": {"agree": 4, "disagree": 0}, "on_each_pair's_order": {"agree": 5, "disagree": 0, "too_close_to_tell": 1}, "mean_difference": 7.43, "mean_absolute_difference_as_percent_of_the_mean_size": 26.1, "mean_absolute_difference_in_changes_between_members_as_percent_of_their_mean_size": 6.9}, "r²SCAN-D4 against ωB97M-V": {"on_each_member's_sign": {"agree": 3, "disagree": 0, "too_close_to_tell": 1}, "on_each_pair's_order": {"agree": 5, "disagree": 0, "too_close_to_tell": 1}, "mean_difference": -8.0, "mean_absolute_difference_as_percent_of_the_mean_size": 28.1, "mean_absolute_difference_in_changes_between_members_as_percent_of_their_mean_size": 11.7}, "LC-ωPBE-D3(BJ) against ωB97M-V": {"on_each_member's_sign": {"agree": 4, "disagree": 0}, "on_each_pair's_order": {"agree": 5, "disagree": 0, "too_close_to_tell": 1}, "mean_difference": 5.28, "mean_absolute_difference_as_percent_of_the_mean_size": 18.5, "mean_absolute_difference_in_changes_between_members_as_percent_of_their_mean_size": 5.7}, "CCSD(T) against ωB97M-V": {"on_each_member's_sign": {"agree": 4, "disagree": 0}, "on_each_pair's_order": {"agree": 5, "disagree": 0, "too_close_to_tell": 1}, "mean_difference": 6.0, "mean_absolute_difference_as_percent_of_the_mean_size": 21.1, "mean_absolute_difference_in_changes_between_members_as_percent_of_their_mean_size": 11.9}, "ωB97M-V in C-PCM against ωB97M-V": {"on_each_member's_sign": {"agree": 4, "disagree": 0}, "on_each_pair's_order": {"agree": 5, "disagree": 0, "too_close_to_tell": 1}, "mean_difference": -4.67, "mean_absolute_difference_as_percent_of_the_mean_size": 16.4, "mean_absolute_difference_in_changes_between_members_as_percent_of_their_mean_size": 9.5}}}]}